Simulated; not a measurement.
{"step": "Co(acac)2* → Co(acac)* + acac*", "covered_by": "Si*, 22 in the cell, or 14.1 a nm²", "abbreviations": {"acac": "acetylacetonate, C5H7O2"}, "face": "CoSi(100)", "about": "Part of a network of reactions for the thermal atomic layer deposition of CoSi on itself. The slab was cut from the crystal at rev-vdW-DF2's lattice (a = 4.419 Å), and is 7.5 Å thick, with its lowest 50% of atoms held and Co and Si outermost. In rev-vdW-DF2 it had the lowest surface energy, by only 1 to 3%, of 29 endings of 6 low-index faces that aren't polar, each in its smallest cell, at chemical potentials midway between those of the film's equilibria with its two neighbouring solids. In rev-vdW-DF2's tests of this slab with Cl, CO and an adatom, a finer k-mesh than the energies' moved an energy of adsorption by up to 0.008 eV (0.5%), a wider cell (where the site was the same) by 0.005 eV (0.3%), and more held layers by 0.01 eV (0.7%), where the percentages are of those energies' mean size. The clean slab has no moment in rev-vdW-DF2, but r²SCAN+rVV10 has a magnetic state that is 20 meV an atom lower, which isn't used.", "method": "Plane-wave PAW DFT in our DFT code. rev-vdW-DF2 made the structures and vibrations, from starts that learned potentials proposed, and r²SCAN+rVV10, optB88-vdW and RPBE are single points on those structures. optB88-vdW is close kin to rev-vdW-DF2, so their agreement shows little. RPBE has no dispersion, so it binds large fragments too weakly, to the slab and to each other. A star marks what is adsorbed. Energies are electronic, with no zero-point energy unless they say so. PET-MAD ran with D3 dispersion. The slab is Co64Si64, with its lowest 64 atoms held, in a cell of 1.56 nm² by 27.5 Å, with a dipole correction. Its k-mesh is 2×2 shifted for structures and 2×2 shifted for energies, which are extrapolated from a Gaussian smearing of 0.2 eV. Each energy had a search for lower electronic states. rev-vdW-DF2's also tested for a magnet, and the other methods have spin only where it found one. In a bond or a structure the slab's atoms are marked (s) and the layer's (l), and z is from the slab's highest atom under the layer alone. Atoms count as bonded within 1.22 times the sum of their covalent radii plus 0.1 Å, and hollows of different stacking aren't told apart. Wavenumbers are with the slab held still, so by the reduced mass the stretch of a bond to one of its atoms is too low, by up to about half where that atom is much the lighter. The layer is held still too, so the stretch of a heavy atom's bond to one of its light atoms can be several times too low. The layer serves as the surface. Its atoms stay near their places in the lowest arrangement found in which all touch the slab, and none of the slab's moves by over about 1.8 Å. Each energy is taken against that layer alone. Whatever the equation names is added to the whole layer. Whether such a layer would form, or last at a process's temperature, isn't tested here. Each reactant and product is at its lowest found, in a cell of its own with the whole layer.", "the_layer_alone_in_rev-vdW-DF2": {"copies_by_their_bonds": {"Si to 1 Co and 1 Si": 10, "Si to 2 Co and 2 Si": 4, "Si to 2 Co and 3 Si": 2, "Si to 1 Co": 2, "Si to 2 Co and 1 Si": 2, "Si to 1 Si": 2}, "contacts_of_bonding_length_between_copies": {"Si–Si": 30}}, "search": "The learned potential PET-MAD began 32 scans, and refined the lowest. DFT tried 1 of its lowest paths, and a lower one may exist. Moves between sites are taken to be faster than the step.", "known_errors": ["Against 15 barriers of small molecules on Ru, Rh, Ir and NiAl, derived from measurements (three are those of functionals that match molecular beams, one of them RPBE), the mean absolute error was 0.41 eV (46% of the mean size) in rev-vdW-DF2, 0.50 (55%) in r²SCAN+rVV10, 0.35 (39%) in optB88-vdW and 0.16 (18%) in RPBE. On average rev-vdW-DF2 put the 7 from the gas 0.56 eV (77%) too low, the 5 splittings on the surface 0.29 eV (31%) too low and the 3 recombinations 0.28 eV (22%) too high. In rev-vdW-DF2, 29 differences between them of over 0.2 eV (0.87 on average) were 58% off, and 86% had the right sign. So rev-vdW-DF2 missed our pass mark (0.2 eV and 25%, with differences under 50% off and 85% right in sign). RPBE met it. Trends between faces are barely tested. No measured case had a halogen, a precursor or a large ligand, or was on Mo or a silicide.", "In all 26 whole reactions that were checked against tabulated enthalpies (of metal halides, carbonyls and RuO₄), all four methods put the way from the gaseous precursor to the film too far uphill, by a mean 1.6 to 1.9 eV a molecule (47% to 57% of the mean size). Their spread doesn't show this error, and how it's shared among the steps is unknown.", "That check is of clean faces. Among spectators only two values were checked, water's binding among O on Ru and CO's barrier to burning among O on Rh (with 0.44 of a layer, against the measured 0.5), and the mean absolute error was 0.18 eV (20% of the mean size) in rev-vdW-DF2, 0.33 (37%) in r²SCAN+rVV10, 0.18 (21%) in optB88-vdW and 0.27 (30%) in RPBE. These are too few for a pass.", "A lower arrangement may exist. A fragment that is no step's reactant has seldom had such a start.", "Of 161 random states and tops on covered faces, a search twice as long from another seed found one lower by over 0.1 eV for 29 (18%), by 1.12 eV at most, and only a higher one for 25. It found one for 1 of the 2 that had none.", "In 14 random cases with no spin in the narrower cells, VASP's r²SCAN+rVV10 gave the saddles' heights over their two ends within 0.008 eV of this program's on average (1.0% of their mean size), and 0.04 eV at worst."], "outcome": "The top is a saddle that was converged on DFT's forces, with a negative curvature along its mode. DFT relaxations from its two sides gave the structures before and after it. Those could stop at 0.05 eV/Å, so either may be a shelf and no true minimum. It's the highest point of a path of several stages, not all of which DFT followed.", "top_above_the_reactants_eV": {"covered": {"rev-vdW-DF2": 0.84, "r²SCAN+rVV10": 1.06, "optB88-vdW": 0.75, "RPBE": 0.52, "range": "0.54 eV, 68% of their mean size (0.31 eV without RPBE)"}, "clean": {"optB88-vdW": 0.79, "RPBE": 0.57}}, "top_above_the_free_molecule_eV": {"covered": {"rev-vdW-DF2": -1.52, "optB88-vdW": -1.74, "RPBE": 0.8, "range": "2.54 eV, 188% of their mean size (0.22 eV without RPBE)", "signs": "differ, but only by RPBE's"}, "clean": {"rev-vdW-DF2": -2.13, "optB88-vdW": -2.23, "RPBE": 0.34}}, "rise_of_the_top_from_the_clean_face_eV": {"rev-vdW-DF2": 0.61, "optB88-vdW": 0.5, "RPBE": 0.46, "range": "0.15 eV, 29% of their mean size (0.11 eV without RPBE)", "signs": "agree"}, "rates": {"about": "By transition-state theory, at kT/h over the highest in free energy of the top and the two sides, with no tunnelling, diffusion or count of equivalent paths. Where two fragments meet, a constant is per site, and is to be multiplied by both coverages. The adsorbate's atoms vibrate harmonically on a rigid slab, with imaginary modes and those under 50 cm⁻¹ raised to that, which understates the entropy of what is loosely bound. They leave out the layer's own vibrations and the entropy of its arrangements. The products apart have no energy here, so no rise to them is counted.", "°C": [200, 300, 400], "forward": {"rev-vdW-DF2_zero_point_change_to_the_top_eV": -0.06, "rev-vdW-DF2_prefactor_over_the_top_at_300_°C_per_s": "1.7e+13", "log10_rate_constant_per_s": {"rev-vdW-DF2": [4.8, 6.3, 7.4], "r²SCAN+rVV10": [2.4, 4.4, 5.7], "optB88-vdW": [5.8, 7.2, 8.1], "RPBE": [8.3, 9.2, 9.8], "range": [5.9, 4.8, 4.1], "range_without_RPBE": [3.4, 2.8, 2.4]}}, "from_the_gas": {"about": "Of an ideal gas that is trapped at every collision, and then either leaves or takes this step, on 15 sites a nm².", "collisions_per_site_and_s_at_10_Pa": [5000.0, 4600.0, 4200.0], "log10_chance_per_collision": {"rev-vdW-DF2": [0.0, 0.0, 0.0], "optB88-vdW": [0.0, 0.0, 0.0], "RPBE": [-15.7, -14.2, -13.1], "range": [15.7, 14.2, 13.1], "range_without_RPBE": [0.0, 0.0, 0.0]}}}, "in_rev-vdW-DF2": {"apart": {"Co(acac)2*": "Co to 1 Si; C to 1 Si (×2); O to 1 Si"}, "along_the_path": {"before": {"eV_against_the_top_on_the_structures_mesh": -0.3, "parting_Co1–O15_Å": 1.93, "bonded": "Co to 2 Si; C to 1 Si (×2); O to 1 Si"}, "top": {"eV_against_the_top_on_the_structures_mesh": 0.0, "parting_Co1–O15_Å": 2.01, "bonded": "Co to 2 Si; C to 1 Si (×2); O to 1 Si"}, "after": {"eV_against_the_top_on_the_structures_mesh": -1.32, "parting_Co1–O15_Å": 3.85, "bonded": "Co to 4 Si; C to 1 Si (×2); O to 1 Si"}}, "at_the_top": {"bonds_to_the_slab_Å": {"Co1–Si(l)": [2.2, 2.21], "C6–Si(l)": [1.93], "O7–Si(l)": [1.66], "C8–Si(l)": [2.0]}, "own_bonds_Å": {"C2–C6": 1.52, "C6–O7": 1.44, "C6–C8": 1.55, "C8–C10": 1.49, "C10–C11": 1.5, "Co1–O15": 2.01, "C10–O15": 1.26, "C16–C20": 1.51, "Co1–O21": 1.94, "C20–O21": 1.28, "C20–C22": 1.41, "C22–C24": 1.4, "C24–C25": 1.51, "Co1–O29": 1.92, "C24–O29": 1.29}, "bader_charge_e": -2.29, "bader_charges_e": {"Co1": 0.42, "C2": 0.03, "C6": -0.09, "O7": -1.34, "C8": -0.53, "C10": 0.84, "C11": -0.0, "O15": -1.1, "C16": 0.01, "C20": 0.77, "O21": -1.11, "C22": -0.07, "C24": 0.73, "C25": 0.01, "O29": -1.12}, "work_function_eV": {"the_layer_alone": 4.49, "with_it": 4.01}, "moment_of_the_cell_μB": 0.76, "wavenumbers_cm-1": "45i 38 45 78 82 84 101 117 121 131 144 150 155 160 187 191 207 234 237 245 251 269 290 307 331 376 407 425 483 529 538 582 601 637 646 665 690 767 792 883 912 920 929 956 985 993 1002 1003 1007 1009 1056 1086 1108 1152 1169 1257 1273 1328 1338 1340 1349 1374 1399 1406 1408 1416 1419 1420 1432 1436 1497 1513 1531 2911 2920 2937 2942 2943 2966 2988 3002 3002 3005 3034 3036 3051 3097", "structure_Å": "Co1 0.00 0.00 3.69; C2 -2.28 4.37 4.66; H3 -2.03 5.43 4.53; H4 -3.37 4.28 4.81; H5 -1.78 3.99 5.57; C6 -1.85 3.57 3.44; O7 -2.20 2.19 3.67; C8 -0.35 3.73 3.10; H9 -0.12 4.82 3.08; C10 0.57 3.06 4.06; C11 1.57 3.91 4.78; H12 1.05 4.67 5.39; H13 2.22 3.30 5.41; H14 2.18 4.46 4.04; O15 0.58 1.82 4.30; C16 3.48 -1.85 5.26; H17 3.62 -1.51 6.30; H18 3.78 -2.90 5.20; H19 4.12 -1.23 4.62; C20 2.03 -1.66 4.87; O21 1.73 -0.52 4.40; C22 1.11 -2.69 5.12; H23 1.48 -3.61 5.57; C24 -0.28 -2.56 4.97; C25 -1.20 -3.60 5.53; H26 -0.68 -4.54 5.75; H27 -2.04 -3.78 4.84; H28 -1.63 -3.22 6.48; O29 -0.87 -1.57 4.39; Si(l) -1.83 0.85 2.77; Si(l) 0.48 0.83 1.71; Si(l) -2.82 3.93 1.82; Si(l) -0.08 3.07 1.23"}}, "notes": ["Each method takes the free molecule at its own lowest spin, with 1 unpaired electron in rev-vdW-DF2, but 3 in r²SCAN+rVV10. On the surface they all began from rev-vdW-DF2's spin, so one that favours another may bind it too weakly, by up to several tenths of an eV.", "On the clean face, the reactants are still whole on both sides of the saddle, so it only changes how they're bound.", "The top's structure and vibrations were found without spin. Its single point has spin, which lowers it by 0.02 eV in rev-vdW-DF2.", "In RPBE the reactant lies above the free molecule at this structure, so barriers and rates from that state mean little there."], "doubts": ["Some of these results are doubtful; see the notes after them."], "notes_on_the_results": {"doubts": ["Co(acac)2* moves distant atoms of the slab or the layer by up to 0.44 Å, so its energy may include a change of the face itself.", "In rev-vdW-DF2 1 of 4 starts of Co(acac)2* didn't stay as they were. The lowest of those moved an atom of the surface by 2.0 Å, 0.15 eV above the given state.", "The top moves an atom of the slab or the layer by 1.12 Å, so it doesn't simply lie on the face as that was cut.", "The top has a moment, but r²SCAN+rVV10 would make the whole slab a magnet. So that method ran without spin, and its energy includes rev-vdW-DF2's change with spin, of -0.04 eV.", "The clean face's top has a force of 0.52 eV/Å in the run that gave its energy.", "The clean face's top has a moment, but r²SCAN+rVV10 would make the whole slab a magnet. So that method ran without spin, and its energy includes rev-vdW-DF2's change with spin, of -0.28 eV."]}, "run_times": ["a search for a fragment's layers with the learned potential PET-MAD (160 atoms): 7,965 s on 16 vCPUs (AMD EPYC).", "anneals by molecular dynamics, and relaxations with a learned potential, and not DFT (150 atoms): 121 s on one shared H100.", "relaxations with a learned potential, and not DFT (150 atoms): 2 s on one shared H100.", "rev-vdW-DF2 relaxation of a slab in our DFT code, 5 runs (150 atoms): 144 to 393 s each on 16 vCPUs (AMD EPYC, Intel Xeon).", "rev-vdW-DF2 single point on a slab in our DFT code, with a search for lower electronic states, 5 runs (150 to 179 atoms): 63 to 1,431 s each on 16 vCPUs (AMD EPYC, Intel Xeon).", "a search for a fragment's poses with the learned potential PET-MAD (179 atoms): 3,192 s on 16 vCPUs (AMD EPYC).", "a search for a step's saddles with the learned potential PET-MAD, 2 runs (179 atoms): 5,658 to 8,238 s each on 16 vCPUs (AMD EPYC, Intel Xeon).", "rev-vdW-DF2 search for a saddle and its ends in our DFT code, with the learned potential PET-MAD choosing the steps (179 atoms): 2,461 s on 16 vCPUs (Intel Xeon).", "r²SCAN+rVV10 single point on a slab in our DFT code, with a search for lower electronic states, 2 runs (150 to 179 atoms): 338 to 456 s each on 16 vCPUs (AMD EPYC, Intel Xeon).", "optB88-vdW single point on a slab in our DFT code, with a search for lower electronic states, 2 runs (150 to 179 atoms): 79 to 5,682 s each on 16 vCPUs (AMD EPYC, Intel Xeon).", "RPBE single point on a slab in our DFT code, with a search for lower electronic states, 2 runs (150 to 179 atoms): 70 to 1,841 s each on 16 vCPUs (AMD EPYC, Intel Xeon).", "rev-vdW-DF2 force constants of an adsorbate by finite differences in our DFT code, 5 runs (179 atoms): 994 to 3,613 s each on 16 vCPUs (AMD EPYC, Intel Xeon)."]}